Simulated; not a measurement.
{"material": "amorphous SiO₂/largely crystalline HfO₂ with an oxide layer of 50% Gd and 50% Sc, at 3.6×10¹⁴ cations/cm²", "family": "thinner and thicker dipole layers between amorphous silica and largely crystalline hafnia", "design": {"dopant": "Gd", "codopant": "Sc", "share": 50, "cations": 4}, "added_cations_1e14_per_cm2": {"Gd": 1.81, "Sc": 1.81}, "method": "Learned potentials made this structure. NEP89 quenched the two films, and PET-MAD relaxed them, and then, with every mass set to 25 u, melted the middle of the stack at 5000 K, held it at 3200 K for 4.5 ps, cooled it to 1400 K in 9 ps and then to 100 K, and relaxed it. r²SCAN in VASP at 420 eV (PAW, Γ point, dipole correction) then relaxed it for up to 12 steps, towards 0.12 eV/Å. Atoms tagged 0 stayed where the potentials put them, and those tagged 2 moved as one body. A threshold shift is the vacuum step of a blank, which is the same stack with a layer of HfO₂, less this stack's. The learned potential is poor for open 4f shells, so it melted Y in place of Gd, and only the DFT relaxation tells the two apart. There Gd is trivalent, with its 4f electrons held in the core, so their levels are left out of the gap. Our DFT code has no PAW file of Eu, Gd or Yb with 4f in the core, so VASP calculated these cells. The undoped ones are our DFT code's. The blank's layer has as many cations as this one. What HSE06 adds to the blank is taken from a blank with eight. No cell was tested for whether bonds still join the silica to the hafnia.", "check_against_measurements": "At this dose the method failed its check. With La, Al and Y, mean shifts from the blank were 0.165 V off, where predicting no shift gives 0.166, though the three came out in the measured order. From the stack with no layer, which wasn't the check's zero, they were 0.05 V off. The measured values were interpolated or scaled from other doses, and the other elements and quantities are unchecked at this one. Measured with Gd alone, in other stacks: about −0.35 V from a cap of unknown dose, though +0.11 V without the gate's silicon overlayer (Caraveo-Frescas et al., Applied Physics Letters, 2012). Measured with Sc alone, in other stacks: −0.05 V for a whole film of its oxide, with fixed charge taken out (Adachi et al., ECS Transactions 11(4), 157, 2007).", "limits": "There is no silicon channel, gate metal or fixed charge, and the layer was put at the interface by hand. The potentials have no explicit long-range electrostatics. PET-MAD's energies favour large dipoles more than r²SCAN's do, so it probably exaggerates differences between layers. The slab's free faces can set its gap. The melt's height is fixed by an assumed volume for each oxide, which the added thickness mostly repeats.", "note": "This is one small glass. Its step scatters from glass to glass by 0.6 to 1.2 V, depending on the layer, so only the mean of many is a prediction. A state's shares are of its weight inside VASP's PAW spheres, and another division would give other shares.", "zero_of_the_shifts": "The blank only adds HfO₂ to HfO₂, which should shift nothing, yet its vacuum step lies 0.21 ± 0.05 V from that of the stack with no layer, for an unknown cause. So the zero of these shifts is unsure by about that much, and those from the blank were mostly more negative than the measured ones. This layer's mean shift is negative from the blank and positive from the stack with no layer, so the calculation doesn't show which way it moves a threshold.", "threshold_shift_of_all_cells_V": {"mean": -0.132, "standard_error": 0.083, "cells": 128, "mean_from_the_stack_with_no_layer": 0.081}, "r2SCAN": {"vacuum_step_hafnia_less_silica_eV": -1.016, "slab_gap_eV": 4.365, "highest_filled_state_shares": {"O": 0.91, "Si": 0.0, "Hf": 0.06, "Gd": 0.0, "Sc": 0.03}, "lowest_empty_state_shares": {"O": 0.15, "Si": 0.0, "Hf": 0.85, "Gd": 0.0, "Sc": 0.0}, "threshold_shift_V": -0.827, "largest_force_left_eV_per_angstrom": 0.339, "dopants": {"Gd": {"effective_coordination_number": 5.64, "oxygen_bond_angstrom": 2.32, "share_of_its_oxygens_on_Si": 0.54, "share_of_its_oxygens_on_Hf": 0.54}, "Sc": {"effective_coordination_number": 3.86, "oxygen_bond_angstrom": 1.986, "share_of_its_oxygens_on_Si": 0.5, "share_of_its_oxygens_on_Hf": 0.38}}, "Si_O_Si_bridges": 45, "oxygens_on_one_Si": 6, "O_O_bonds": 0}, "structure_from_the_learned_potentials": {"cell_angstrom": [10.5, 10.5, 28.0], "elements": "O Si O Si O O O Si Si Si Si O O O O O O O Si O O O O O O O O Si Si O O O Si Si Si Si O O O O O Si O Si Si O O Si O O O Si Si Si O O Si O O O O O O O O O O Si Si O O Si O O O Hf Hf O O O O Hf Hf O O Hf O O O Hf Hf O Hf O O O O O O Hf Hf Hf O Hf Hf O O O O O O O O O Hf Hf Hf O O O O Hf Hf O O O Hf O O Hf O Hf Hf O Hf O O O O Hf O O O O O O Gd Sc O O Gd O Sc O", "tags": "0001110010001000011100110010001011000011000011100001111111001111101111101221112211222212211111211122221112111111111222212222221111212121221222221111111111", "positions_angstrom": [[5.39, 8.342, 5.904], [2.246, 3.444, 5.987], [2.34, 6.485, 7.971], [2.622, 8.961, 11.449], [8.955, 5.415, 10.645], [5.796, 9.905, 13.007], [1.194, 2.421, 5.27], [0.856, 8.887, 6.486], [7.76, 4.452, 10.149], [4.861, 2.137, 6.602], [2.404, 6.354, 6.342], [0.125, 1.775, 7.595], [9.86, 9.225, 10.353], [1.341, 10.381, 6.048], [5.27, 7.155, 8.219], [6.27, 3.005, 6.614], [5.158, 4.375, 8.462], [4.355, 3.191, 10.689], [1.802, 1.325, 11.261], [6.456, 7.52, 12.803], [3.773, 2.955, 5.695], [7.704, 4.504, 8.498], [6.982, 0.565, 14.919], [3.464, 5.208, 11.701], [3.962, 6.274, 5.974], [1.108, 8.76, 8.083], [2.592, 8.128, 10.068], [6.443, 4.4, 7.467], [5.823, 9.786, 6.517], [7.312, 9.922, 5.928], [7.864, 0.247, 10.553], [1.628, 7.661, 5.747], [4.953, 4.444, 11.571], [7.292, 1.714, 10.886], [0.986, 2.712, 8.575], [5.941, 8.342, 9.075], [6.418, 5.698, 6.475], [5.719, 9.681, 8.146], [2.875, 0.069, 11.297], [1.2, 8.725, 12.177], [4.353, 1.982, 8.153], [0.433, 1.247, 6.091], [5.031, 0.62, 6.044], [8.786, 10.09, 6.481], [10.366, 9.644, 11.865], [5.342, 8.603, 10.561], [3.762, 8.28, 12.468], [1.553, 7.498, 8.985], [9.752, 8.802, 6.218], [9.444, 0.815, 5.629], [1.853, 4.984, 5.652], [2.213, 4.234, 12.339], [0.014, 5.15, 10.286], [5.405, 8.549, 12.184], [0.402, 0.697, 11.791], [2.208, 2.618, 12.157], [5.974, 0.954, 13.665], [6.318, 2.066, 9.639], [0.121, 3.906, 9.222], [8.699, 10.322, 8.096], [7.561, 8.312, 9.335], [6.314, 4.958, 10.769], [5.461, 4.279, 13.059], [0.452, 6.58, 9.685], [1.666, 1.826, 9.734], [2.088, 3.343, 7.586], [0.88, 4.834, 11.625], [8.51, 9.637, 9.551], [5.003, 2.919, 9.253], [8.261, 3.016, 10.774], [6.705, 1.689, 12.387], [5.295, 6.881, 6.617], [8.819, 4.35, 18.287], [7.69, 0.563, 22.726], [7.361, 9.313, 20.913], [4.664, 5.694, 18.542], [7.183, 0.58, 17.198], [0.742, 7.681, 19.03], [10.13, 0.568, 22.675], [4.833, 9.319, 20.717], [3.157, 9.504, 17.044], [2.067, 3.988, 17.545], [0.999, 4.063, 21.202], [2.439, 4.062, 22.728], [4.88, 7.568, 22.675], [8.835, 5.813, 22.302], [6.687, 4.229, 15.316], [7.689, 4.063, 22.73], [2.112, 2.313, 20.914], [9.775, 2.342, 18.53], [7.133, 7.693, 17.288], [5.805, 2.281, 17.0], [7.117, 3.881, 17.2], [5.967, 0.566, 18.97], [2.44, 0.562, 22.728], [3.187, 2.281, 16.983], [8.394, 9.418, 16.775], [0.68, 0.585, 19.07], [7.362, 2.314, 20.914], [3.584, 5.812, 22.303], [3.585, 9.311, 22.301], [6.249, 4.064, 21.203], [1.017, 5.787, 17.215], [10.113, 5.864, 18.655], [9.793, 9.349, 18.509], [2.112, 9.313, 20.913], [3.383, 3.989, 19.072], [3.515, 7.386, 18.366], [5.887, 9.309, 17.044], [0.692, 4.04, 19.124], [7.529, 7.181, 15.366], [5.981, 3.926, 19.024], [0.717, 2.343, 17.147], [3.719, 4.945, 16.827], [4.574, 2.273, 18.635], [0.998, 0.563, 21.202], [8.835, 2.314, 22.303], [10.13, 4.068, 22.672], [10.084, 2.32, 20.718], [8.666, 0.537, 18.738], [7.69, 7.563, 22.727], [0.999, 7.563, 21.2], [8.835, 9.313, 22.302], [2.439, 7.562, 22.726], [10.083, 9.322, 20.716], [10.083, 5.822, 20.716], [4.56, 9.285, 18.569], [5.948, 7.665, 19.083], [8.793, 7.44, 18.411], [1.928, 7.813, 17.1], [2.112, 5.812, 20.913], [1.992, 0.622, 17.512], [6.249, 7.563, 21.202], [3.405, 0.585, 18.959], [6.248, 0.562, 21.201], [6.326, 5.83, 17.384], [7.362, 5.812, 20.916], [10.13, 7.568, 22.672], [4.699, 6.234, 14.701], [3.584, 2.312, 22.304], [4.834, 2.319, 20.719], [4.879, 4.067, 22.674], [4.88, 0.565, 22.674], [4.833, 5.822, 20.718], [9.303, 9.407, 12.999], [2.427, 4.584, 13.904], [7.752, 9.063, 14.307], [3.049, 6.613, 13.897], [2.034, 7.492, 15.212], [4.668, 1.682, 14.148], [4.499, 3.635, 15.047], [0.655, 9.478, 17.049], [6.474, 5.879, 14.153], [8.38, 2.253, 17.008]]}, "structure_after_r2SCAN": {"cell_angstrom": [10.5, 10.5, 28.0], "elements": "O Si O Si O O O Si Si Si Si O O O O O O O Si O O O O O O O O Si Si O O O Si Si Si Si O O O O O Si O Si Si O O Si O O O Si Si Si O O Si O O O O O O O O O O Si Si O O Si O O O Hf Hf O O O O Hf Hf O O Hf O O O Hf Hf O Hf O O O O O O Hf Hf Hf O Hf Hf O O O O O O O O O Hf Hf Hf O O O O Hf Hf O O O Hf O O Hf O Hf Hf O Hf O O O O Hf O O O O O O Gd Sc O O Gd O Sc O", "tags": "0001110010001000011100110010001011000011000011100001111111001111101111101221112211222212211111211122221112111111111222212222221111212121221222221111111111", "positions_angstrom": [[5.39, 8.342, 5.904], [2.246, 3.444, 5.987], [2.34, 6.485, 7.971], [2.568, 8.988, 11.444], [8.897, 5.452, 10.601], [5.703, 9.902, 12.922], [1.194, 2.421, 5.27], [0.856, 8.887, 6.486], [7.706, 4.466, 10.156], [4.861, 2.137, 6.602], [2.404, 6.354, 6.342], [0.125, 1.775, 7.595], [9.844, 9.241, 10.362], [1.341, 10.381, 6.048], [5.27, 7.155, 8.219], [6.27, 3.005, 6.614], [5.158, 4.375, 8.462], [4.308, 3.165, 10.672], [1.745, 1.337, 11.272], [6.354, 7.496, 12.79], [3.773, 2.955, 5.695], [7.704, 4.504, 8.498], [6.685, 0.585, 14.907], [3.345, 5.208, 11.572], [3.962, 6.274, 5.974], [1.108, 8.76, 8.083], [2.559, 8.138, 10.077], [6.443, 4.4, 7.467], [5.823, 9.786, 6.517], [7.312, 9.922, 5.928], [7.858, 0.28, 10.553], [1.628, 7.661, 5.747], [4.843, 4.458, 11.529], [7.259, 1.734, 10.899], [0.986, 2.712, 8.575], [5.941, 8.342, 9.075], [6.418, 5.698, 6.475], [5.719, 9.681, 8.146], [2.83, 0.09, 11.309], [1.155, 8.719, 12.183], [4.353, 1.982, 8.153], [0.433, 1.247, 6.091], [5.031, 0.62, 6.044], [8.786, 10.09, 6.481], [10.312, 9.639, 11.892], [5.287, 8.573, 10.536], [3.683, 8.283, 12.452], [1.553, 7.498, 8.985], [9.752, 8.802, 6.218], [9.444, 0.815, 5.629], [1.853, 4.984, 5.652], [2.11, 4.275, 12.266], [-0.051, 5.176, 10.242], [5.319, 8.523, 12.154], [0.364, 0.688, 11.83], [2.118, 2.656, 12.137], [5.774, 0.951, 13.581], [6.318, 2.092, 9.63], [0.121, 3.906, 9.222], [8.699, 10.322, 8.096], [7.551, 8.331, 9.359], [6.249, 4.944, 10.774], [5.241, 4.327, 13.046], [0.416, 6.591, 9.636], [1.631, 1.81, 9.735], [2.088, 3.343, 7.586], [0.764, 4.878, 11.608], [8.498, 9.66, 9.561], [4.991, 2.92, 9.251], [8.218, 3.049, 10.82], [6.611, 1.698, 12.373], [5.295, 6.881, 6.617], [8.301, 4.385, 18.217], [7.099, 0.588, 22.592], [6.771, 9.338, 20.779], [4.109, 5.721, 18.411], [6.674, 0.607, 17.138], [0.201, 7.699, 18.909], [9.54, 0.593, 22.542], [4.242, 9.344, 20.583], [2.624, 9.534, 16.942], [1.541, 4.018, 17.4], [0.409, 4.088, 21.068], [1.848, 4.086, 22.594], [4.289, 7.592, 22.541], [8.245, 5.838, 22.168], [6.299, 4.238, 15.318], [7.099, 4.088, 22.597], [1.522, 2.338, 20.78], [9.263, 2.36, 18.429], [6.608, 7.714, 17.229], [5.28, 2.316, 16.901], [6.61, 3.913, 17.199], [5.401, 0.598, 18.861], [1.849, 0.587, 22.594], [2.66, 2.302, 16.842], [7.893, 9.437, 16.743], [0.132, 0.608, 18.941], [6.771, 2.339, 20.781], [2.994, 5.837, 22.169], [2.994, 9.336, 22.168], [5.659, 4.089, 21.069], [0.494, 5.817, 17.089], [9.589, 5.893, 18.533], [9.261, 9.368, 18.407], [1.521, 9.338, 20.78], [2.824, 4.013, 18.93], [2.974, 7.414, 18.242], [5.381, 9.343, 16.946], [0.163, 4.07, 18.99], [7.22, 7.193, 15.404], [5.403, 3.95, 18.928], [0.191, 2.366, 17.041], [3.21, 4.972, 16.699], [4.013, 2.297, 18.512], [0.408, 0.588, 21.069], [8.245, 2.338, 22.17], [9.54, 4.093, 22.538], [9.494, 2.345, 20.584], [8.132, 0.553, 18.656], [7.1, 7.588, 22.594], [0.409, 7.588, 21.066], [8.244, 9.338, 22.168], [1.849, 7.586, 22.592], [9.493, 9.347, 20.582], [9.492, 5.847, 20.583], [4.023, 9.319, 18.441], [5.378, 7.704, 18.971], [8.255, 7.458, 18.346], [1.403, 7.838, 17.001], [1.521, 5.836, 20.78], [1.453, 0.644, 17.39], [5.658, 7.588, 21.068], [2.847, 0.624, 18.828], [5.658, 0.587, 21.068], [5.81, 5.856, 17.327], [6.772, 5.837, 20.782], [9.54, 7.593, 22.539], [4.427, 6.407, 14.68], [2.994, 2.337, 22.17], [4.244, 2.344, 20.586], [4.289, 4.092, 22.541], [4.29, 0.589, 22.54], [4.242, 5.846, 20.584], [9.231, 9.386, 13.008], [2.266, 4.648, 13.826], [7.621, 9.087, 14.337], [2.766, 6.712, 13.87], [1.604, 7.507, 15.132], [4.405, 1.638, 13.945], [4.147, 3.554, 14.972], [0.125, 9.49, 16.941], [6.191, 5.91, 14.178], [7.844, 2.282, 16.978]]}, "run_times": ["melt and quench of 2 cells with the learned potential PET-MAD, 64 runs (154 atoms): 2,725 to 5,747 s each on 4 vCPUs (AMD EPYC, Intel Xeon).", "r²SCAN relaxation in VASP, 128 runs (154 atoms): 889 to 4,118 s each on 16 vCPUs (AMD EPYC, Intel Xeon).", "HSE06 single point in VASP, 4 runs (154 atoms): 1,072 to 1,148 s each on 16 vCPUs (AMD EPYC, Intel Xeon)."]}